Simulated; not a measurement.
{"formula": "CaLaMg", "space_group": "I4mm", "property": "Bader charges", "method": {"name": "r²SCAN, with Bader's analysis of the density", "program": "our DFT code", "known_error": "In our tests on over 100 crystals, our DFT code's and VASP's mean charges of an element differed by 0.01 e in the median, and by about 0.3 e at most, in perchlorates, where our DFT code's match a calculation with all the electrons."}, "notes": ["A Bader charge is not an oxidation state: in a salt it's usually smaller, and in an alloy it also counts how the atoms share the space.", "Our own script averages the atoms' charges, and gives any maximum of the density on a bond between two like atoms of a non-metal or metalloid to those atoms.", "Electrons between the atoms, as in an electride, count as an atom's unless the density has a maximum there."], "caution": "The crystal's structure or ground state is in some doubt; see the notes after the results.", "values": {"mean_charges_e": {"Ca": 1.08, "La": 0.03, "Mg": -1.11}, "mean_basin_volumes_Å3": {"Ca": 20.5, "La": 43.7, "Mg": 40.0}}, "structure": {"cell": {"a": 3.796, "c": 14.457}, "sites": [["Ca", "2a", 0, 0, 0], ["La", "2a", 0, 0, 0.2953], ["Mg", "2a", 0, 0, 0.6468]], "relaxed_in": "r²SCAN", "starting_structure": "a calculated one from the Alexandria database"}, "ground_state": {"method": "r²SCAN", "program": "our DFT code", "energy_above_hull_meV_per_atom": 59, "magnetic_order": "antiferromagnetic", "kind_of_order_is_decided_in_this_method": false}, "notes_on_the_results": {"notes": ["The remaining notes are on the crystal's structure and ground state.", "Another structure of this formula, one from Alexandria in space group P4/nmm, lies 33 meV per atom below the crystal.", "The magnetic order is undecided, since the lowest states are too close to rank with confidence. Only some starts reach its moments, and DFT often gives such a metal moments that the real one lacks, so this one's may not be real."]}, "run_times": {"this_property": ["Our DFT code, r²SCAN single point with Bader charges (6 atoms, 972 k-points, spin-polarised): 62 s on 16 vCPUs (Intel Xeon)."]}}